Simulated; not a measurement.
{"series": "The hops that limit the travel of guests between the sites in zinc-blende BN, at the charge +3", "what_changes": "the guest", "about": "These values are gathered from the members' own records, and the series may have further members that aren't given here. A pair of members is compared in the methods that have both. The methods disagree on it if two put it in opposite orders, each by more than any stated margin, and it's otherwise too close to tell if one is within that margin. Signs are counted likewise. A percentage is null where the mean size is within the margin. Agreement between methods doesn't show that they're right.", "quantities": [{"quantity": "the migration volume, in Å³", "methods_and_checks": ["Plane-wave PAW DFT, from supercells' stresses, with each method on its own lattice. This kind missed its check against measurements. The main methods missed five measured migration volumes, all small, by 93% of their mean size on average. Only one was in a host with a gap, germanium, where r²SCAN has the right sign but over twice the size. No saddle's anisotropy was checked. A migration volume can depend on the supercell's size, mostly in oxides and Ge. In r²SCAN a larger supercell changed 13 of 77 migration volumes by over 10% and 0.5 Å³, with a median of 19% among those. Ten of them were among the 32 in oxides, and two among the five in Ge."], "members": [{"member": "an interstitial Al", "note": "In its lowest form the added Al has taken a site of B, and the atom between the sites is the B that it ousted.", "r²SCAN": 1.4, "HSE06": 1.5, "PBEsol": 1.4}, {"member": "an interstitial Sb", "note": "The atom that moves most is N. In its lowest form the added Sb has taken a site of B, and the atom between the sites is the B that it ousted.", "r²SCAN": 6.5, "HSE06": 6.2, "PBEsol": 6.1}], "agreement": {"margin": 0.7, "all methods": {"on_each_member's_sign": {"agree": 2, "disagree": 0}, "on_each_pair's_order": {"agree": 1, "disagree": 0}}, "HSE06 against r²SCAN": {"on_each_member's_sign": {"agree": 2, "disagree": 0}, "on_each_pair's_order": {"agree": 1, "disagree": 0}, "mean_difference": -0.1, "mean_absolute_difference_as_percent_of_the_mean_size": 5.1, "mean_absolute_difference_in_changes_between_members_as_percent_of_their_mean_size": 7.8}, "PBEsol against r²SCAN": {"on_each_member's_sign": {"agree": 2, "disagree": 0}, "on_each_pair's_order": {"agree": 1, "disagree": 0}, "mean_difference": -0.2, "mean_absolute_difference_as_percent_of_the_mean_size": 5.1, "mean_absolute_difference_in_changes_between_members_as_percent_of_their_mean_size": 7.8}}}]}